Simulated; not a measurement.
{"formula": "Na2MoF6", "space_group": "P4_2/mnm", "property": "band gap", "method": {"name": "HSE06, without phonons or spin–orbit coupling", "program": "dft", "known_error": "In our one test on a magnet of a 4d or 5d metal HSE06's gap was about 2 eV wider than the measured one, and in 44 magnetic insulators of 3d metals it missed by 0.7 eV on average."}, "notes": ["The least direct gap is taken within one spin.", "An atomic sphere holds only a third to three quarters of a 4d or 5d ion's spin.", "The remaining notes are on the crystal's structure and ground state.", "The gap in r²SCAN+U may be too narrow, but a U on Mo or W can also open a gap in a crystal that is really a metal.", "r²SCAN+U can choose the wrong magnetic order, or give one to a crystal that really has none."], "caution": "The crystal's structure or ground state is in some doubt; see the notes after the results.", "structure": {"cell": {"a": 4.989, "c": 10.182}, "sites": [["Na", "4e", 0, 0, 0.3352], ["Mo", "2a", 0, 0, 0], ["F", "4f", 0.2764, 0.2764, 0], ["F", "8j", 0.3167, 0.3167, 0.3529]], "relaxed_in": "r²SCAN+U (U = 2.7 eV on Mo)", "starting_structure": "a calculated one from the Alexandria database"}, "values": {"band_gap_eV": 2.29, "gap_type": "indirect, but nearly direct", "valence_top_at": "Γ", "conduction_bottom_at": "M", "least_direct_gap_eV": 2.31, "least_direct_gap_at": "M", "sizes_of_the_largest_moments_within_atomic_spheres_μB": {"Mo": 1.1}}, "ground_state": {"method": "r²SCAN+U", "program": "dft", "energy_above_hull_meV_per_atom": 0, "band_gap_eV": 1.9, "magnetic_order": "ferromagnetic", "kind_of_order_is_decided_in_this_method": false}, "notes_on_the_results": {"notes": ["Both edges belong to the majority spin.", "The remaining notes are on the crystal's structure and ground state.", "The magnetic order is undecided, since the lowest states are too close to rank with confidence."]}, "run_times": {"this_property": ["HSE06 single point with band energies, 2 runs (18 atoms, 36 k-points, bands at 3 k-points, spin-polarised): 22 to 88 s each on 16 vCPUs.", "PBEsol+U single point, 2 runs (18 atoms, 8 k-points, spin-polarised): 7 to 8 s each on 4 vCPUs (Intel Xeon).", "PBEsol+U search for the lowest filling of the orbitals (18 atoms, 8 k-points, spin-polarised, light settings): 2.1 min on 4 vCPUs (Intel Xeon).", "Together these used 39 vCPU-minutes."]}}